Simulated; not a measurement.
{"formula": "BaB2Te2S6", "space_group": "P-1", "property": "relaxed structure and formation energy", "method": {"name": "r²SCAN+rVV10", "program": "dft"}, "notes": ["The values with spin–orbit coupling rest on a further run, with no atom moved. All the others leave it out.", "The hull is built from a list of measured and predicted phases of these elements, in the same method. Most of those were relaxed by a learned potential and then loosely by DFT, which in a few left the potential's cell as it was.", "A label such as S1 counts that element's sites, in the structure's order.", "Our list of phases has no other structure of this formula, so none was compared.", "Without spin–orbit coupling, a narrow gap in r²SCAN+rVV10 of a compound of Sb, Te, Hg or Tl can be too wide as well as too narrow."], "caution": "Some of these results are doubtful; see the notes after them.", "values": {"formation_energy_eV_per_atom": -0.631, "energy_above_hull_meV_per_atom": 119, "cohesive_energy_eV_per_atom": 4.11, "band_gap_eV": 0.81, "gap_is_direct": false, "least_direct_gap_eV": 0.9, "density_g_per_cm3": 3.43, "volume_Å3_per_atom": 26.66, "magnetic_order": "none", "formation_energy_with_spin_orbit_eV_per_atom": -0.631, "band_gap_with_spin_orbit_eV": 0.83, "least_direct_gap_with_spin_orbit_eV": 0.92, "dimensions_of_bonding": 3, "is_polar": false, "nearest_neighbours_Å": {"B–S": 1.76, "Te–S": 2.43, "Ba–S": 3.17}, "neighbours": {"Ba": "10 S at 3.17 to 3.87 Å", "B": "3 S (1 at 1.76, 1 at 1.82 and 1 at 1.84 Å)", "Te": "2 S at 2.43 and 2.54 Å (76° apart) and 1 Te at 2.90 Å", "S1": "1 B at 1.82 Å, 1 Te at 2.54 Å (B–S–Te 85°) and 2 Ba at 3.49 and 3.87 Å", "S2": "1 B at 1.76 Å and 3 Ba (1 at 3.17, 1 at 3.22 and 1 at 3.33 Å)", "S3": "1 B at 1.84 Å and 1 Te at 2.43 Å (B–S–Te 87°)"}, "shortest_distances_of_other_pairs_Å": {"Ba–B": 3.65}, "lowest_mixture_of_other_formulas": [{"formula": "BaB2S6", "space_group": "Cmce", "share_of_atoms": 0.818, "formation_energy_eV_per_atom": -0.917, "structure_is_by_analogy": true}, {"formula": "Te", "share_of_atoms": 0.182}], "energy_above_that_mixture_meV_per_atom": 119}, "structure": {"cell": {"a": 4.653, "b": 5.493, "c": 12.737, "alpha": 91.26, "beta": 100.47, "gamma": 66.55}, "sites": [["Ba", "1a", 0, 0, 0], ["B", "2i", 0.5313, 0.1859, 0.2121], ["Te", "2i", 0.1554, 0.1237, 0.5795], ["S", "2i", 0.2462, 0.1724, 0.7802], ["S", "2i", 0.3642, 0.3649, 0.0873], ["S", "2i", 0.5118, 0.325, 0.3448]], "relaxed_in": "r²SCAN+rVV10", "before_relaxation": {"source": "a calculated one from the Alexandria database", "space_group": "P-1", "cell": {"a": 5.022, "b": 5.555, "c": 13.164, "alpha": 84.06, "beta": 85.74, "gamma": 65.27}, "sites": [["Ba", "1a", 0, 0, 0], ["B", "2i", 0.4353, 0.1938, 0.2072], ["Te", "2i", 0.2998, 0.0485, 0.5897], ["S", "2i", 0.2997, 0.1509, 0.7744], ["S", "2i", 0.3111, 0.3433, 0.084], ["S", "2i", 0.3384, 0.36, 0.3273]]}}, "notes_on_the_results": {"notes": ["DFT reaches this structure both by itself and after a learned potential has taken the relaxation's first steps. No distortion of lower symmetry was looked for, except any that an order of spins or orbitals brings, so the crystal may be unstable against one.", "The crystal's relaxation moved far from the starting structure.", "Through its 10 S, Ba shares faces with 2 Ba, edges with 4 Ba and 4 B, and corners with 2 B. Through its 3 S, B shares edges with 2 Ba, and a corner with 1 Ba. That count leaves out Te.", "The formation energy is relative to bcc Ba, α-rhombohedral B, trigonal Te and orthorhombic S₈.", "No moments survive from a start with parallel spins.", "The band gap is indirect, from a point near k = (0.03, 0.43, 0.5) to the zone-boundary point k = (0, 0, 0.5). The least direct gap lies at a point near k = (0.03, 0.34, 0.45). Here k is in the reciprocal axes of the conventional cell."], "on_the_method": {"known_error": "On compounds with a large volume per atom in our tests, it missed measured formation enthalpies by 0.06 eV per atom and volumes by 1.7% on average. Its competing phases and elements may have used any of our builds. Put on one zero, their energies agreed within 0.13 meV per atom in nine of ten, but about one magnetic run in fifty ended in another state."}}, "run_times": {"relaxation_and_ground_state": ["The learned potential PET-MAD, first guess at the structure, which DFT may not use (11 atoms): 15 s on 4 vCPUs (AMD EPYC).", "r²SCAN+rVV10 single point, 3 runs (11 atoms): from 8 s (32 k-points, spin-polarised) to 9 s (40 k-points, spin-polarised) on 16 vCPUs (AMD EPYC), summing to 25 s.", "r²SCAN+rVV10 single point (11 atoms, 40 k-points): 13 s on 4 vCPUs (AMD EPYC).", "r²SCAN+rVV10 relaxation, 6 runs (11 atoms): from 6 s (24 k-points, 2 steps) to 29 s (32 k-points, 19 steps) on 16 vCPUs (AMD EPYC), summing to 94 s.", "r²SCAN+rVV10 single point with band energies, 3 runs (11 atoms, 84 k-points): from 7 s (bands at 15 k-points) to 16 s (bands at 205 k-points) on 16 vCPUs (AMD EPYC), summing to 31 s.", "r²SCAN+rVV10+SOC single point with band energies (11 atoms, 40 k-points, bands at 15 k-points): 11 s on 16 vCPUs (AMD EPYC).", "Together these used 45 vCPU-minutes."]}}